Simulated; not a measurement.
{"formula": "Li3In2(PO4)3", "space_group": "P2_1/c", "property": "refractive index and optical absorption", "method": {"name": "r²SCAN by independent particles, moved to HSE06's gap, without excitons, local fields, phonons or spin–orbit coupling", "program": "dft", "known_error": "In our tests on 54 crystals with direct gaps over 1.2 eV, it missed the refractive index measured below the gap by 3% on average, while Abbe numbers were about a quarter too high, and absorption near the edge was often only half the measured."}, "notes": ["The remaining notes are on the crystal's structure and ground state.", "The gap in r²SCAN is typically 20 to 30% too narrow, by our tests."], "values": {"refractive_index_at_long_wavelengths": 1.63, "electronic_permittivity": 2.66, "refractive_index_at_589_nm": 1.64, "refractive_index_at_589_nm_by_polarisation": {"nearly perpendicular to the bc plane": 1.64, "along b": 1.64, "at 8° from c": 1.65}, "birefringence_at_long_wavelengths": 0.012, "birefringence_at_589_nm": 0.012, "abbe_number": 68, "onset_of_direct_absorption_at_1_per_μm_eV": 6.71, "onset_above_band_gap_eV": 0.85, "onset_of_direct_absorption_at_10_per_μm_eV": 7.35, "direct_absorption_at_589_nm_per_μm": 0, "efficiency_of_an_ideal_solar_cell_0.5_μm_thick_by_direct_absorption_percent": 0.0}, "structure": {"cell": {"a": 8.57, "b": 8.913, "c": 14.941, "beta": 124.9}, "sites": [["Li", "4e", 0.0016, 0.2172, 0.18], ["Li", "4e", 0.2846, 0.0112, 0.8489], ["Li", "4e", 0.3989, 0.0846, 0.3152], ["In", "4e", 0.1371, 0.037, 0.3966], ["In", "4e", 0.3392, 0.0308, 0.1021], ["P", "4e", 0.0369, 0.609, 0.6537], ["P", "4e", 0.268, 0.1218, 0.6579], ["P", "4e", 0.4455, 0.7475, 0.4911], ["O", "4e", 0.0183, 0.7373, 0.194], ["O", "4e", 0.1342, 0.0047, 0.2499], ["O", "4e", 0.1364, 0.0773, 0.6952], ["O", "4e", 0.1437, 0.6163, 0.6005], ["O", "4e", 0.1611, 0.1012, 0.5358], ["O", "4e", 0.1668, 0.045, 0.9273], ["O", "4e", 0.2434, 0.6889, 0.9393], ["O", "4e", 0.3014, 0.208, 0.1835], ["O", "4e", 0.4062, 0.1281, 0.448], ["O", "4e", 0.4511, 0.0292, 0.7213], ["O", "4e", 0.4517, 0.6705, 0.4013], ["O", "4e", 0.4915, 0.6356, 0.582]], "relaxed_in": "r²SCAN", "starting_structure": "a calculated one from the Materials Project"}, "ground_state": {"method": "r²SCAN", "program": "dft", "energy_above_hull_meV_per_atom": 7, "magnetic_order": "none"}, "notes_on_the_results": {"notes": ["Every transition is moved up by 1.19 eV, which makes the least direct gap 5.97 eV, as in HSE06. The band gap in HSE06 is 5.86 eV, and without phonons nothing is absorbed between the two.", "The transition across r²SCAN's least direct gap, at Γ, is forbidden or nearly so: its Kane energy 2|p|²/m is under 0.01 eV. The first transition at that point whose mean Kane energy is 1 eV or more lies 1.30 eV higher.", "Direct absorption that is under 1 per μm, but can still matter in a thick piece, begins at the least direct gap of 5.97 eV.", "Some polarisation reaches 1 per μm at 6.65 eV, and at 6.76 eV all of them do, a spread of 0.10 eV. The first polarisation lies along b and the last at 21° from a, 90° apart.", "Up to 13 eV, the mean ε₂, smoothed by 0.1 eV, has peaks of 1.6 at 7.9 eV and 3.3 at 11.6 eV.", "The onsets share the error of HSE06's gap. In our tests on crystals other than halides to which it gave 4 to 6 eV, HSE06 missed 14 measured band gaps by 0.4 eV on average, nearly always too narrow, and 28 edges of absorption by as much, either way."]}, "run_times": {"this_property": ["HSE06 single point with band energies (80 atoms, 8 k-points, bands at 4 k-points): 48 s on 32 vCPUs (AMD EPYC).", "r²SCAN single point with independent-particle optics (80 atoms, 24 k-points, 12-point k-mesh for the optics, 456 bands, k·p interpolation between the k-points): 2.8 min on 16 vCPUs (Intel Xeon).", "r²SCAN single point with independent-particle optics (80 atoms, 24 k-points, 1 k-point for the optics, 138 empty bands): 47 s on 16 vCPUs (Intel Xeon).", "Together these used 82 vCPU-minutes."]}}